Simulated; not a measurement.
{"formula": "AgPSe3", "space_group": "C2/m", "property": "Seebeck coefficient against doping and temperature", "of": {"carriers": "electrons"}, "method": {"name": "Boltzmann equation at a constant relaxation time, on r²SCAN's bands with spin–orbit coupling and without rVV10", "program": "The DFT code and BoltzTraP2 26.3.1", "known_error": "In our tests on 18 doped crystals with gaps under 1 eV in r²SCAN, it missed 76 measured coefficients by 24 μV/K in the median, and nine in ten by under 100."}, "notes": ["BoltzTraP2 interpolated the bands from 417 k-points that symmetry leaves distinct, and misses further points near the edges by about 1 meV.", "Each mass is that of one parabolic band with as many electrons and the same conductivity or Seebeck coefficient. Those are of the electrons alone, and count the undoped crystal's own among them.", "The values without an axis are for grains of all orientations side by side. In so low a symmetry the axes are the conductivity's principal ones, which are found anew at each doping and temperature.", "While one sign of carrier conducts, the coefficient depends on how the relaxation time changes with energy, and not on its length. The second set of values has scattering in proportion to the density of states, which in doped crystals missed measurements by more, nearly always falling short, and sometimes had the wrong sign.", "The highest power factor is sought among the dopings of 10¹⁷ to 10²¹ per cm³ that give the coefficient the carriers' own sign, and leave the Fermi level within 0.5 eV of the gap.", "Doping only moves the Fermi level in the static crystal's bands, which is crude at 10²¹ per cm³. Phonon drag and polarons are left out, and whether the crystal can be so doped or so heated isn't calculated.", "The remaining notes are on the crystal's structure and ground state.", "r²SCAN+rVV10 puts Cu's and Ag's filled d levels too high, so such a compound's gap is typically 0.6 to 1.1 eV too narrow, and can close."], "caution": "Some of these results are doubtful; see the notes after them.", "values": {"net_doping_per_cm3": [1e+18, 1e+19, 1e+20, 1e+21], "seebeck_coefficient_microvolt_per_K": {"300 K": [-557, -362, -193, -80], "600 K": [-686, -489, -297, -126], "900 K": [-296, -524, -341, -151]}, "seebeck_coefficient_with_scattering_by_density_of_states_microvolt_per_K": {"300 K": [-458, -264, -99, -44], "600 K": [-587, -390, -205, -84], "900 K": [-388, -460, -276, -122]}, "seebeck_coefficient_by_axis_microvolt_per_K": {"best conducting": {"300 K": [-560, -366, -201, -89], "600 K": [-700, -503, -312, -138], "900 K": [-418, -542, -355, -162]}, "second": {"300 K": [-548, -352, -173, -56], "600 K": [-654, -457, -264, -98], "900 K": [-254, -492, -311, -126]}, "third": {"300 K": [-567, -373, -208, -76], "600 K": [-688, -492, -298, -112], "900 K": [20, -492, -329, -130]}}, "conductivity_over_relaxation_time_1e18_per_ohm_m_s": {"300 K": [0.035, 0.35, 3.2, 26], "600 K": [0.028, 0.28, 2.7, 23], "900 K": [0.052, 0.24, 2.3, 21]}, "conductivity_over_relaxation_time_by_axis_1e18_per_ohm_m_s": {"best conducting": {"300 K": [0.057, 0.56, 5.1, 49], "600 K": [0.049, 0.49, 4.8, 46], "900 K": [0.089, 0.45, 4.4, 42]}, "second": {"300 K": [0.035, 0.34, 3.1, 17], "600 K": [0.023, 0.23, 2.1, 15], "900 K": [0.037, 0.17, 1.6, 13]}, "third": {"300 K": [0.013, 0.13, 1.2, 11], "600 K": [0.011, 0.11, 1.1, 9.5], "900 K": [0.029, 0.098, 0.93, 7.9]}}, "undoped_seebeck_coefficient_microvolt_per_K": {"600 K": 10, "900 K": -2}, "undoped_seebeck_coefficient_with_scattering_by_density_of_states_microvolt_per_K": {"600 K": -311, "900 K": -176}, "undoped_seebeck_coefficient_by_axis_microvolt_per_K": {"best conducting": {"600 K": -151, "900 K": -156}, "second": {"600 K": -47, "900 K": 41}, "third": {"600 K": 425, "900 K": 300}}, "undoped_conductivity_over_relaxation_time_1e18_per_ohm_m_s": {"600 K": 0.0011, "900 K": 0.046}, "undoped_conductivity_over_relaxation_time_by_axis_1e18_per_ohm_m_s": {"best conducting": {"600 K": 0.0016, "900 K": 0.072}, "second": {"600 K": 0.00081, "900 K": 0.033}, "third": {"600 K": 0.00074, "900 K": 0.032}}, "undoped_carriers_of_each_sign_per_cm3": {"600 K": 1.9e+16, "900 K": 9.8e+17}, "fermi_level_above_the_conduction_band_bottom_eV": {"300 K": [-0.1, -0.04, 0.04, 0.16], "600 K": [-0.27, -0.15, -0.03, 0.14], "900 K": [-0.43, -0.29, -0.11, 0.11]}, "conductivity_mass_in_electron_masses": {"300 K": [0.81, 0.82, 0.89, 1.1], "600 K": [1.0, 1.0, 1.0, 1.2], "900 K": [1.2, 1.2, 1.2, 1.4]}, "seebeck_mass_in_electron_masses": {"300 K": [1.6, 1.7, 1.9, 2.8], "600 K": [2.2, 2.2, 2.3, 2.4], "900 K": [2.2, 2.2, 2.2, 2.1]}, "highest_power_factor_over_relaxation_time_1e10_W_per_m_K2_s": {"300 K": 18, "600 K": 39, "900 K": 49}, "doping_at_that_power_factor_per_cm3": {"300 K": 6e+20, "600 K": 7e+20, "900 K": 7e+20}, "seebeck_coefficient_at_that_power_factor_microvolt_per_K": {"300 K": -105, "600 K": -156, "900 K": -179}, "gap_of_these_bands_eV": 0.99}, "structure": {"cell": {"a": 12.088, "b": 7.108, "c": 6.92, "beta": 127.87}, "sites": [["Ag", "4g", 0, 0.2142, 0], ["P", "4i", 0.1586, 0, 0.7263], ["Se", "4h", 0, 0.2378, 0.5], ["Se", "4i", 0.2187, 0, 0.0979], ["Se", "4i", 0.3235, 0, 0.6895]], "relaxed_in": "r²SCAN+rVV10", "starting_structure": "a calculated one, made by putting other elements into a structure from the Materials Project or the Crystallography Open Database and relaxing it with the learned potential PET-OMat"}, "ground_state": {"method": "r²SCAN+rVV10", "program": "dft", "energy_above_hull_meV_per_atom": 15, "magnetic_order": "none"}, "notes_on_the_results": {"notes": ["The undoped crystal's own electrons and holes change the coefficient by 10 μV/K or more up to 10¹⁹ per cm³ at 900 K, and the second set's often at heavier doping and lower temperature too. Those values hang on the gap, and on giving electrons and holes the same relaxation time. r²SCAN usually makes a gap too narrow. HSE06 gives these bands a gap of 1.53 eV.", "The bands have a gap of 0.99 eV, against a gap of 1.00 eV without spin–orbit coupling.", "Within 0.3 eV of their bottom, the conduction bands have minima at a point near k = (0.72, 0, −0.22) (2 valleys) and at the zone-boundary point k = (0.5, 0.5, 0) (2 valleys, 0.10 eV higher). Here k is in the reciprocal axes of the conventional cell. Valleys with a barrier of under 15 meV between them count as one.", "The undoped values hang on the gap, and the coefficient above all on the assumption that electrons and holes have the same relaxation time. At 600 K the two sets disagree even in its sign, so the bands alone don't settle it. At 600 K they hold only for a perfect crystal, since a real one's defects can outnumber so few carriers. At 300 K the gap is too wide for the sums to give them."]}, "run_times": {"this_property": ["r²SCAN single point, 2 runs (10 atoms): 8 s (48 k-points) and 17 s (189 k-points) on 4 vCPUs (AMD EPYC).", "r²SCAN single point with band energies, 3 runs (10 atoms, 48 k-points): from 14 s (bands at 30 k-points) to 19 s (bands at 70 k-points) on 4 vCPUs (AMD EPYC), summing to 48 s.", "r²SCAN+SOC single point with band energies, 4 runs (10 atoms, 48 k-points): from 18 s (bands at 55 k-points) to 93 s (bands at 148 k-points) on 16 vCPUs, summing to 4.5 min.", "BoltzTraP2, band interpolation and Boltzmann transport (10 atoms, 8 bands, 417 irreducible k-points): 7 s on 4 vCPUs (Intel Xeon).", "BoltzTraP2, band interpolation and search for valleys (10 atoms, 8 bands, 417 irreducible k-points): 4 s on 4 vCPUs (Intel Xeon).", "Together these used 77 vCPU-minutes."]}}